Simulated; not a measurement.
{"formula": "WMo", "space_group": "P4/nmm", "property": "surface energy and work function", "of": {"face": "(1 0 0)", "termination": "WMo, with WMo at 2.23 Å beneath it as cut"}, "method": {"name": "r²SCAN on a slab", "program": "dft", "known_error": "In our r²SCAN tests, work functions were 0.2 eV too low on average and up to 0.7 (37 faces of 16 crystals), and five elements' mean surface energies within 21% of measurement; compounds' are untested."}, "notes": ["The surface stress is rough: in our test on one face of a metal, it went from 0.8 to 1.9 N/m with the mesh and the thickness.", "The slab is bare and stoichiometric. A learned potential (PET-OMat) chose its cut and starting positions, from which r²SCAN relaxed it. A reconstruction may have been missed, and no other thickness was tried.", "The values leave out spin–orbit coupling."], "structure": {"origin_choice": 2, "cell": {"a": 4.469, "c": 6.321}, "sites": [["W", "2a", 0.75, 0.25, 0], ["W", "2c", 0.25, 0.25, 0.2512], ["Mo", "2b", 0.75, 0.25, 0.5], ["Mo", "2c", 0.25, 0.25, 0.7499]], "relaxed_in": "r²SCAN", "starting_structure": "a calculated one from the Alexandria database", "slab": {"atoms": 24, "thickness_A": 13.4, "surface_cell": {"a": 4.47, "b": 6.32, "gamma": 90.0}}}, "values": {"surface_energy_J_per_m2": 3.27, "work_function_eV": 4.72, "tensile_surface_stress_averaged_over_directions_N_per_m": 3.7, "outer_atoms_move_out_from_slab_middle_A": {"W": -0.1, "Mo": -0.07}}, "ground_state": {"method": "r²SCAN", "program": "dft", "energy_above_hull_meV_per_atom": 7, "magnetic_order": "none"}, "notes_on_the_results": {"notes": ["The cut breaks 28.3 W–Mo (2.73 to 3.16 Å), 14.2 Mo–Mo (2.74 to 3.16 Å) and 14.2 W–W (2.74 to 3.16 Å) bonds per nm², for the two new faces together.", "The remaining notes are on the crystal's structure and ground state.", "The crystal lies 7 meV per atom above another structure of this formula, one from OQMD in space group Pm-3m."]}, "run_times": {"this_property": ["The learned potential PET-OMat, first guess at the structure, which DFT may not use (8 atoms): 8 s on 4 vCPUs (AMD EPYC).", "The learned potential PET-OMat, screening and relaxations of candidate slabs, 4 runs (at most 112 atoms): from 25 s (1 face) to 2.0 min (13 faces) on 16 vCPUs (AMD EPYC), summing to 3.4 min.", "r²SCAN relaxation in a fixed cell, 5 runs (cell with vacuum): from 14 s (16 atoms, 81 k-points, 6 steps) to 35 s (24 atoms, 45 k-points, 6 steps) on 16 vCPUs (AMD EPYC), summing to 2.1 min.", "r²SCAN single point, 4 runs (cell with vacuum): from 14 s (16 atoms, 169 k-points) to 34 s (24 atoms, 91 k-points) on 16 vCPUs (AMD EPYC), summing to 1.8 min.", "r²SCAN single point, 4 runs: from 25 s (8 atoms, 1,859 k-points) to 67 s (8 atoms, 1,638 k-points) on 4 vCPUs (Intel Xeon), summing to 3.3 min.", "Together these used 2.2 vCPU-hours.", "These runs were for 5 cuts of its faces together."]}}